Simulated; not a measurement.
{"material": "amorphous La₀.₉Ga₀.₁O₁.₅ on GaN", "family": "amorphous insulators on GaN and silicon carbide", "design": {"channel": "GaN", "host": "La", "guest": "Ga", "share": 0.1, "nitrogen": 0}, "what": "one periodic stack of amorphous La₀.₉Ga₀.₁O₁.₅ and GaN(0001), with two interfaces", "formula": "Ga124La36H18N120O69", "method": "Quenched from the melt with the learned potential PET-MAD, and partly relaxed in r²SCAN with the channel's inner planes held. The barriers use this stack's line-up, HSE06 edges for the channel, and dielectric-dependent PBE0 edges for the vibrating glass. The channel is two mirrored halves, whose backs are capped with hydrogen and face each other across a gap.", "check_against_measurements": {"summary": "Barriers for holes were compared with 18 photoemission values from three groups, mostly of simple oxides on GaN. A change of insulator within one group's values was 0.63 eV off, against 1.03 eV for predicting no change, but among the metal oxides alone it was hardly better than predicting no change. Barriers for electrons failed the same check (1.6 eV off, no better than no change), and oxynitrides, the interface's own dipole and the other properties are unchecked.", "properties": {"barrier for holes": {"bar": "missed, with an error in a change of 0.63 eV, where 0.5 was allowed and predicting no change gives 1.03", "least_change_taken_as_resolved": "0.65 eV"}}, "failed": {"barrier for electrons": "an error in a change of 1.63 eV, against a bar of 0.50 and 1.60 for predicting no change"}}, "known_limit": "Against 12 measured cases on GaN and SiC, ten of this method's conduction edges were within about 0.8 eV, as often high as low. MgO's was about 3 eV too low, and that of an oxide of Al and Ti 1.5 eV too high. So a change in the barrier for electrons between insulators was no better than predicting none.", "caveats": ["By our own rule, a cell is partly crystallised if its cations' strongest Bragg peak is over half a perfect crystal's. Glassy ones have 0.15 to 0.4 of it, and some lie between.", "The hybrid's gaps of these glasses can miss those of real films by about 2 eV either way. Silica's is 9.9 eV against a measured 8.9 (Afanas'ev and Stesmans, 2000), and MgO's barriers on GaN are 2.3 eV for holes and 0.1 for electrons, against a measured 1.2 and 2.8 (Supardan and colleagues, 2019)."], "against_photoemission": "This very pair wasn't compared. In the check's La₂O₃ on GaN, the barrier for holes is 0.97 eV below one group's measured value. This design may miss by another amount.", "quench_ps": 13.8, "partly_crystallised": false, "strongest_bragg_peak_of_the_cations": 0.368, "barriers_ev": {"electrons": 1.218, "holes": 0.838}, "r2scan_gap_at_one_k_point_ev": 2.324, "largest_force_left_ev_angstrom": 0.117, "structure_from_learned_potential": {"lattice_angstrom": [[9.567, 5.524, 0.0], [-9.567, 5.524, 0.0], [0.0, 0.0, 47.66]], "sites_fractional": [["Ga", 0.0108, 0.5005, 0.59], ["Ga", 0.1688, 0.8336, 0.5911], ["Ga", 0.001, 0.9959, 0.5893], ["Ga", 0.1562, 0.3217, 0.5895], ["Ga", 0.3382, 0.6701, 0.5875], ["Ga", 0.3267, 0.1637, 0.5871], ["Ga", 0.4996, 0.5017, 0.5909], ["Ga", 0.6688, 0.841, 0.5906], ["Ga", 0.4984, 0.0048, 0.5878], ["Ga", 0.673, 0.3379, 0.5766], ["Ga", 0.8393, 0.6675, 0.5899], ["Ga", 0.8286, 0.1799, 0.5898], ["N", 0.1708, 0.6704, 0.5755], ["N", 0.3293, 0.9989, 0.5749], ["N", 0.163, 0.1629, 0.5743], ["N", 0.3301, 0.494, 0.5766], ["N", 0.5046, 0.8397, 0.575], ["N", 0.5012, 0.3352, 0.5756], ["N", 0.6686, 0.6693, 0.5775], ["N", 0.8361, 0.0087, 0.5774], ["N", 0.664, 0.1666, 0.5726], ["N", 0.8429, 0.5036, 0.575], ["N", 0.0022, 0.8312, 0.5755], ["N", 0.9989, 0.3338, 0.5746], ["Ga", 0.1675, 0.668, 0.5346], ["Ga", 0.332, 0.9986, 0.5342], ["Ga", 0.1651, 0.166, 0.5338], ["Ga", 0.3322, 0.4987, 0.535], ["Ga", 0.5011, 0.8339, 0.5342], ["Ga", 0.4966, 0.3337, 0.5331], ["Ga", 0.6671, 0.6676, 0.5354], ["Ga", 0.834, 0.0013, 0.5354], ["Ga", 0.6667, 0.1631, 0.5321], ["Ga", 0.839, 0.5048, 0.533], ["Ga", 0.0014, 0.8338, 0.5346], ["Ga", 0.9999, 0.3333, 0.5342], ["N", 0.0, 0.5, 0.5208], ["N", 0.1667, 0.8333, 0.5208], ["N", 0.0, 0.0, 0.5208], ["N", 0.1667, 0.3333, 0.5208], ["N", 0.3333, 0.6667, 0.5208], ["N", 0.3333, 0.1667, 0.5208], ["N", 0.5, 0.5, 0.5208], ["N", 0.6667, 0.8333, 0.5208], ["N", 0.5, 0.0, 0.5208], ["N", 0.6667, 0.3333, 0.5208], ["N", 0.8333, 0.6667, 0.5208], ["N", 0.8333, 0.1667, 0.5208], ["Ga", 0.0, 0.5, 0.4797], ["Ga", 0.1667, 0.8333, 0.4797], ["Ga", 0.0, 0.0, 0.4797], ["Ga", 0.1667, 0.3333, 0.4797], ["Ga", 0.3333, 0.6667, 0.4797], ["Ga", 0.3333, 0.1667, 0.4797], ["Ga", 0.5, 0.5, 0.4797], ["Ga", 0.6667, 0.8333, 0.4797], ["Ga", 0.5, 0.0, 0.4797], ["Ga", 0.6667, 0.3333, 0.4797], ["Ga", 0.8333, 0.6667, 0.4797], ["Ga", 0.8333, 0.1667, 0.4797], ["N", 0.1667, 0.6667, 0.4663], ["N", 0.3333, 1.0, 0.4663], ["N", 0.1667, 0.1667, 0.4663], ["N", 0.3333, 0.5, 0.4663], ["N", 0.5, 0.8333, 0.4663], ["N", 0.5, 0.3333, 0.4663], ["N", 0.6667, 0.6667, 0.4663], ["N", 0.8333, 1.0, 0.4663], ["N", 0.6667, 0.1667, 0.4663], ["N", 0.8333, 0.5, 0.4663], ["N", 0.0, 0.8333, 0.4663], ["N", 1.0, 0.3333, 0.4663], ["Ga", 0.1667, 0.6667, 0.4252], ["Ga", 0.3333, 1.0, 0.4252], ["Ga", 0.1667, 0.1667, 0.4252], ["Ga", 0.3333, 0.5, 0.4252], ["Ga", 0.5, 0.8333, 0.4252], ["Ga", 0.5, 0.3333, 0.4252], ["Ga", 0.6667, 0.6667, 0.4252], ["Ga", 0.8333, 1.0, 0.4252], ["Ga", 0.6667, 0.1667, 0.4252], ["Ga", 0.8333, 0.5, 0.4252], ["Ga", 0.0, 0.8333, 0.4252], ["Ga", 1.0, 0.3333, 0.4252], ["N", 0.0, 0.5, 0.4118], ["N", 0.1667, 0.8333, 0.4118], ["N", 0.0, 0.0, 0.4118], ["N", 0.1667, 0.3333, 0.4118], ["N", 0.3333, 0.6667, 0.4118], ["N", 0.3333, 0.1667, 0.4118], ["N", 0.5, 0.5, 0.4118], ["N", 0.6667, 0.8333, 0.4118], ["N", 0.5, 0.0, 0.4118], ["N", 0.6667, 0.3333, 0.4118], ["N", 0.8333, 0.6667, 0.4118], ["N", 0.8333, 0.1667, 0.4118], ["Ga", 0.0, 0.5, 0.3707], ["Ga", 0.1667, 0.8333, 0.3707], ["Ga", 0.0, 0.0, 0.3707], ["Ga", 0.1667, 0.3333, 0.3707], ["Ga", 0.3333, 0.6667, 0.3707], ["Ga", 0.3333, 0.1667, 0.3707], ["Ga", 0.5, 0.5, 0.3707], ["Ga", 0.6667, 0.8333, 0.3707], ["Ga", 0.5, 0.0, 0.3707], ["Ga", 0.6667, 0.3333, 0.3707], ["Ga", 0.8333, 0.6667, 0.3707], ["Ga", 0.8333, 0.1667, 0.3707], ["N", 0.1667, 0.6667, 0.3573], ["N", 0.3333, 1.0, 0.3573], ["N", 0.1667, 0.1667, 0.3573], ["N", 0.3333, 0.5, 0.3573], ["N", 0.5, 0.8333, 0.3573], ["N", 0.5, 0.3333, 0.3573], ["N", 0.6667, 0.6667, 0.3573], ["N", 0.8333, 1.0, 0.3573], ["N", 0.6667, 0.1667, 0.3573], ["N", 0.8333, 0.5, 0.3573], ["N", 0.0, 0.8333, 0.3573], ["N", 1.0, 0.3333, 0.3573], ["H", 0.3333, 1.0, 0.3359], ["H", 0.1667, 0.1667, 0.3359], ["H", 0.3333, 0.5, 0.3359], ["H", 0.5, 0.8333, 0.3359], ["H", 0.6667, 0.6667, 0.3359], ["H", 0.6667, 0.1667, 0.3359], ["H", 0.8333, 0.5, 0.3359], ["H", 0.0, 0.8333, 0.3359], ["H", 1.0, 0.3333, 0.3359], ["Ga", 0.0042, 0.5051, 0.0006], ["Ga", 0.1762, 0.8351, 0.9977], ["Ga", 0.9965, 0.9903, 0.9983], ["Ga", 0.1639, 0.3361, 0.9989], ["Ga", 0.3361, 0.6661, 0.0106], ["Ga", 0.3378, 0.1629, 0.9996], ["Ga", 0.5015, 0.4936, 0.9994], ["Ga", 0.6563, 0.8151, 0.9993], ["Ga", 0.505, 0.9977, 0.999], ["Ga", 0.6744, 0.3291, 0.0011], ["Ga", 0.8264, 0.657, 0.9989], ["Ga", 0.8352, 0.1611, 0.0031], ["N", 0.1704, 0.6696, 0.0147], ["N", 0.3385, 0.9989, 0.0131], ["N", 0.167, 0.1655, 0.0108], ["N", 0.3351, 0.4965, 0.0135], ["N", 0.5029, 0.8329, 0.015], ["N", 0.5028, 0.3284, 0.0134], ["N", 0.6632, 0.6577, 0.0142], ["N", 0.8283, 0.9861, 0.0128], ["N", 0.6677, 0.1607, 0.0145], ["N", 0.8359, 0.4985, 0.0141], ["N", 0.0019, 0.8258, 0.0116], ["N", 0.0011, 0.335, 0.0142], ["Ga", 0.1643, 0.6675, 0.0558], ["Ga", 0.334, 0.9997, 0.0541], ["Ga", 0.1665, 0.166, 0.0534], ["Ga", 0.3337, 0.4965, 0.0555], ["Ga", 0.5037, 0.8368, 0.0559], ["Ga", 0.5005, 0.3324, 0.0543], ["Ga", 0.6667, 0.6657, 0.0546], ["Ga", 0.8329, 0.9973, 0.0542], ["Ga", 0.6664, 0.1662, 0.055], ["Ga", 0.8333, 0.5002, 0.0546], ["Ga", 0.0001, 0.832, 0.0533], ["Ga", 0.0005, 0.3341, 0.0548], ["N", 0.0, 0.5, 0.0679], ["N", 0.1667, 0.8333, 0.0679], ["N", 0.0, 0.0, 0.0679], ["N", 0.1667, 0.3333, 0.0679], ["N", 0.3333, 0.6667, 0.0679], ["N", 0.3333, 0.1667, 0.0679], ["N", 0.5, 0.5, 0.0679], ["N", 0.6667, 0.8333, 0.0679], ["N", 0.5, 0.0, 0.0679], ["N", 0.6667, 0.3333, 0.0679], ["N", 0.8333, 0.6667, 0.0679], ["N", 0.8333, 0.1667, 0.0679], ["Ga", 0.0, 0.5, 0.109], ["Ga", 0.1667, 0.8333, 0.109], ["Ga", 0.0, 0.0, 0.109], ["Ga", 0.1667, 0.3333, 0.109], ["Ga", 0.3333, 0.6667, 0.109], ["Ga", 0.3333, 0.1667, 0.109], ["Ga", 0.5, 0.5, 0.109], ["Ga", 0.6667, 0.8333, 0.109], ["Ga", 0.5, 0.0, 0.109], ["Ga", 0.6667, 0.3333, 0.109], ["Ga", 0.8333, 0.6667, 0.109], ["Ga", 0.8333, 0.1667, 0.109], ["N", 0.1667, 0.6667, 0.1224], ["N", 0.3333, 1.0, 0.1224], ["N", 0.1667, 0.1667, 0.1224], ["N", 0.3333, 0.5, 0.1224], ["N", 0.5, 0.8333, 0.1224], ["N", 0.5, 0.3333, 0.1224], ["N", 0.6667, 0.6667, 0.1224], ["N", 0.8333, 1.0, 0.1224], ["N", 0.6667, 0.1667, 0.1224], ["N", 0.8333, 0.5, 0.1224], ["N", 0.0, 0.8333, 0.1224], ["N", 1.0, 0.3333, 0.1224], ["Ga", 0.1667, 0.6667, 0.1635], ["Ga", 0.3333, 1.0, 0.1635], ["Ga", 0.1667, 0.1667, 0.1635], ["Ga", 0.3333, 0.5, 0.1635], ["Ga", 0.5, 0.8333, 0.1635], ["Ga", 0.5, 0.3333, 0.1635], ["Ga", 0.6667, 0.6667, 0.1635], ["Ga", 0.8333, 1.0, 0.1635], ["Ga", 0.6667, 0.1667, 0.1635], ["Ga", 0.8333, 0.5, 0.1635], ["Ga", 0.0, 0.8333, 0.1635], ["Ga", 1.0, 0.3333, 0.1635], ["N", 0.0, 0.5, 0.1769], ["N", 0.1667, 0.8333, 0.1769], ["N", 0.0, 0.0, 0.1769], ["N", 0.1667, 0.3333, 0.1769], ["N", 0.3333, 0.6667, 0.1769], ["N", 0.3333, 0.1667, 0.1769], ["N", 0.5, 0.5, 0.1769], ["N", 0.6667, 0.8333, 0.1769], ["N", 0.5, 0.0, 0.1769], ["N", 0.6667, 0.3333, 0.1769], ["N", 0.8333, 0.6667, 0.1769], ["N", 0.8333, 0.1667, 0.1769], ["Ga", 0.0, 0.5, 0.218], ["Ga", 0.1667, 0.8333, 0.218], ["Ga", 0.0, 0.0, 0.218], ["Ga", 0.1667, 0.3333, 0.218], ["Ga", 0.3333, 0.6667, 0.218], ["Ga", 0.3333, 0.1667, 0.218], ["Ga", 0.5, 0.5, 0.218], ["Ga", 0.6667, 0.8333, 0.218], ["Ga", 0.5, 0.0, 0.218], ["Ga", 0.6667, 0.3333, 0.218], ["Ga", 0.8333, 0.6667, 0.218], ["Ga", 0.8333, 0.1667, 0.218], ["N", 0.1667, 0.6667, 0.2314], ["N", 0.3333, 1.0, 0.2314], ["N", 0.1667, 0.1667, 0.2314], ["N", 0.3333, 0.5, 0.2314], ["N", 0.5, 0.8333, 0.2314], ["N", 0.5, 0.3333, 0.2314], ["N", 0.6667, 0.6667, 0.2314], ["N", 0.8333, 1.0, 0.2314], ["N", 0.6667, 0.1667, 0.2314], ["N", 0.8333, 0.5, 0.2314], ["N", 0.0, 0.8333, 0.2314], ["N", 1.0, 0.3333, 0.2314], ["H", 0.3333, 1.0, 0.2528], ["H", 0.1667, 0.1667, 0.2528], ["H", 0.3333, 0.5, 0.2528], ["H", 0.5, 0.8333, 0.2528], ["H", 0.6667, 0.6667, 0.2528], ["H", 0.6667, 0.1667, 0.2528], ["H", 0.8333, 0.5, 0.2528], ["H", 0.0, 0.8333, 0.2528], ["H", 1.0, 0.3333, 0.2528], ["La", 0.9352, 0.3154, 0.7504], ["La", 0.5766, 0.9479, 0.7852], ["O", 0.0619, 0.2877, 0.8029], ["La", 0.8674, 0.2982, 0.8215], ["O", 0.4603, 0.7177, 0.8064], ["La", 0.6949, 0.6786, 0.6539], ["O", 0.1105, 0.5043, 0.9092], ["O", 0.657, 0.3227, 0.8377], ["O", 0.9005, 0.5815, 0.8946], ["La", 0.0054, 0.9183, 0.7329], ["O", 0.1569, 0.9162, 0.8971], ["O", 0.5518, 0.3507, 0.9113], ["La", 0.9865, 0.7672, 0.9363], ["O", 0.3607, 0.1636, 0.9596], ["O", 0.6989, 0.444, 0.6746], ["O", 0.8522, 0.6467, 0.6279], ["O", 0.9342, 0.4808, 0.7867], ["O", 0.0429, 0.0815, 0.6852], ["O", 0.3253, 0.7869, 0.9075], ["O", 0.8321, 0.8058, 0.9062], ["O", 0.0328, 0.5425, 0.9631], ["La", 0.1921, 0.0248, 0.6583], ["O", 0.7019, 0.519, 0.7588], ["O", 0.4822, 0.4574, 0.9613], ["La", 0.4176, 0.0565, 0.7254], ["O", 0.6231, 0.857, 0.8912], ["La", 0.2353, 0.9547, 0.8042], ["O", 0.187, 0.4694, 0.7554], ["O", 0.9994, 0.9793, 0.9596], ["O", 0.9727, 0.3141, 0.6985], ["La", 0.5963, 0.4818, 0.7172], ["La", 0.2882, 0.618, 0.9402], ["La", 0.3254, 0.6245, 0.7202], ["O", 0.696, 0.2663, 0.7294], ["La", 0.6403, 0.6557, 0.7855], ["O", 0.1632, 0.3649, 0.9605], ["La", 0.1351, 0.6857, 0.8773], ["O", 0.2351, 0.6581, 0.6785], ["O", 0.3303, 0.1816, 0.6258], ["Ga", 0.172, 0.046, 0.8708], ["O", 0.0036, 0.9768, 0.6278], ["Ga", 0.0966, 0.2458, 0.704], ["O", 0.6868, 0.1431, 0.9087], ["Ga", 0.9924, 0.6653, 0.7932], ["O", 0.2487, 0.2238, 0.8863], ["O", 0.792, 0.6422, 0.961], ["La", 0.1556, 0.3736, 0.8791], ["O", 0.6815, 0.8608, 0.6297], ["La", 0.0322, 0.6401, 0.6571], ["O", 0.4374, 0.2724, 0.7425], ["La", 0.7466, 0.2528, 0.6848], ["O", 0.052, 0.5076, 0.6276], ["La", 0.2629, 0.2979, 0.7666], ["O", 0.5982, 0.7633, 0.9618], ["O", 0.5058, 0.4858, 0.6301], ["O", 0.4435, 0.0594, 0.7798], ["O", 0.4703, 0.1347, 0.6785], ["La", 0.7153, 0.9695, 0.9379], ["La", 0.6137, 0.6097, 0.922], ["La", 0.7289, 0.3452, 0.8852], ["La", 0.6139, 0.3059, 0.7783], ["O", 0.695, 0.0193, 0.6821], ["O", 0.1764, 0.8355, 0.6308], ["Ga", 0.5291, 0.3254, 0.9494], ["La", 0.457, 0.3333, 0.8487], ["O", 0.8512, 0.1583, 0.9653], ["La", 0.2211, 0.5691, 0.8003], ["O", 0.3744, 0.682, 0.625], ["O", 0.6814, 0.3215, 0.9625], ["O", 0.1503, 0.0675, 0.7793], ["La", 0.8507, 0.7316, 0.8611], ["O", 0.5213, 0.9761, 0.9612], ["O", 0.0055, 0.9959, 0.8518], ["O", 0.1867, 0.7437, 0.7835], ["O", 0.3827, 0.5479, 0.9042], ["O", 0.9139, 0.3036, 0.8682], ["O", 0.8084, 0.758, 0.7032], ["O", 0.2755, 0.3935, 0.6994], ["La", 0.4736, 0.8682, 0.6546], ["O", 0.751, 0.8993, 0.7666], ["La", 0.6732, 0.8613, 0.7172], ["O", 0.1872, 0.9356, 0.7096], ["La", 0.1587, 0.1795, 0.9372], ["O", 0.4811, 0.8785, 0.7361], ["O", 0.2091, 0.8474, 0.9595], ["La", 0.5528, 0.2794, 0.6388], ["O", 0.985, 0.1829, 0.9114], ["O", 0.9417, 0.7893, 0.7802], ["O", 0.5034, 0.0432, 0.625], ["O", 0.521, 0.6204, 0.7417], ["La", 0.4967, 0.6999, 0.8592], ["La", 0.8948, 0.0876, 0.6473], ["O", 0.7417, 0.7861, 0.827], ["La", 0.3954, 0.9994, 0.9264], ["O", 0.3151, 0.082, 0.8455], ["La", 0.926, 0.0038, 0.8035], ["O", 0.6031, 0.5628, 0.8674], ["O", 0.0405, 0.1666, 0.7399], ["O", 0.2395, 0.5752, 0.8504], ["O", 0.8031, 0.2133, 0.6272], ["O", 0.5178, 0.6952, 0.6833], ["O", 0.122, 0.2849, 0.6275], ["La", 0.2739, 0.4827, 0.6509], ["O", 0.7669, 0.0554, 0.8286], ["La", 0.8243, 0.0479, 0.875], ["La", 0.9154, 0.3428, 0.9377], ["O", 0.7475, 0.1835, 0.7802], ["O", 0.4526, 0.3967, 0.8026], ["O", 0.0313, 0.709, 0.8326]]}, "structure_after_r2scan": {"lattice_angstrom": [[9.567, 5.524, 0.0], [-9.567, 5.524, 0.0], [0.0, 0.0, 47.66]], "sites_fractional": [["Ga", 0.0088, 0.5025, 0.5901], ["Ga", 0.1674, 0.8376, 0.5909], ["Ga", 0.9973, 0.9983, 0.59], ["Ga", 0.1566, 0.3254, 0.59], ["Ga", 0.3364, 0.6748, 0.5872], ["Ga", 0.3251, 0.1657, 0.587], ["Ga", 0.4975, 0.5074, 0.5907], ["Ga", 0.6668, 0.8464, 0.5906], ["Ga", 0.4986, 0.0108, 0.5878], ["Ga", 0.6727, 0.3381, 0.578], ["Ga", 0.8358, 0.6692, 0.5899], ["Ga", 0.8299, 0.1818, 0.5886], ["N", 0.1683, 0.6734, 0.5753], ["N", 0.3284, 0.002, 0.5745], ["N", 0.1605, 0.1648, 0.5745], ["N", 0.3287, 0.4985, 0.5763], ["N", 0.5031, 0.8441, 0.5747], ["N", 0.5016, 0.3387, 0.576], ["N", 0.6672, 0.6739, 0.5772], ["N", 0.8349, 0.0107, 0.5766], ["N", 0.6642, 0.1687, 0.572], ["N", 0.841, 0.5054, 0.575], ["N", 0.9998, 0.8341, 0.5757], ["N", 0.0006, 0.3379, 0.5743], ["Ga", 0.167, 0.6683, 0.5347], ["Ga", 0.3318, 0.9989, 0.5342], ["Ga", 0.1643, 0.1662, 0.5342], ["Ga", 0.3317, 0.499, 0.5351], ["Ga", 0.5012, 0.8348, 0.5343], ["Ga", 0.4973, 0.3341, 0.5336], ["Ga", 0.6669, 0.6684, 0.5355], ["Ga", 0.8339, 0.0014, 0.5354], ["Ga", 0.6666, 0.1639, 0.5321], ["Ga", 0.8385, 0.5045, 0.5335], ["Ga", 0.0011, 0.8343, 0.535], ["Ga", 0.0006, 0.3341, 0.5343], ["N", 0.0, 0.5, 0.5208], ["N", 0.1667, 0.8333, 0.5208], ["N", 0.0, 0.0, 0.5208], ["N", 0.1667, 0.3333, 0.5208], ["N", 0.3333, 0.6667, 0.5208], ["N", 0.3333, 0.1667, 0.5208], ["N", 0.5, 0.5, 0.5208], ["N", 0.6667, 0.8333, 0.5208], ["N", 0.5, 0.0, 0.5208], ["N", 0.6667, 0.3333, 0.5208], ["N", 0.8333, 0.6667, 0.5208], ["N", 0.8333, 0.1667, 0.5208], ["Ga", 0.0, 0.5, 0.4797], ["Ga", 0.1667, 0.8333, 0.4797], ["Ga", 0.0, 0.0, 0.4797], ["Ga", 0.1667, 0.3333, 0.4797], ["Ga", 0.3333, 0.6667, 0.4797], ["Ga", 0.3333, 0.1667, 0.4797], ["Ga", 0.5, 0.5, 0.4797], ["Ga", 0.6667, 0.8333, 0.4797], ["Ga", 0.5, 0.0, 0.4797], ["Ga", 0.6667, 0.3333, 0.4797], ["Ga", 0.8333, 0.6667, 0.4797], ["Ga", 0.8333, 0.1667, 0.4797], ["N", 0.1667, 0.6667, 0.4663], ["N", 0.3333, 1.0, 0.4663], ["N", 0.1667, 0.1667, 0.4663], ["N", 0.3333, 0.5, 0.4663], ["N", 0.5, 0.8333, 0.4663], ["N", 0.5, 0.3333, 0.4663], ["N", 0.6667, 0.6667, 0.4663], ["N", 0.8333, 1.0, 0.4663], ["N", 0.6667, 0.1667, 0.4663], ["N", 0.8333, 0.5, 0.4663], ["N", 0.0, 0.8333, 0.4663], ["N", 1.0, 0.3333, 0.4663], ["Ga", 0.1667, 0.6667, 0.4252], ["Ga", 0.3333, 1.0, 0.4252], ["Ga", 0.1667, 0.1667, 0.4252], ["Ga", 0.3333, 0.5, 0.4252], ["Ga", 0.5, 0.8333, 0.4252], ["Ga", 0.5, 0.3333, 0.4252], ["Ga", 0.6667, 0.6667, 0.4252], ["Ga", 0.8333, 1.0, 0.4252], ["Ga", 0.6667, 0.1667, 0.4252], ["Ga", 0.8333, 0.5, 0.4252], ["Ga", 0.0, 0.8333, 0.4252], ["Ga", 1.0, 0.3333, 0.4252], ["N", 0.0, 0.5, 0.4118], ["N", 0.1667, 0.8333, 0.4118], ["N", 0.0, 0.0, 0.4118], ["N", 0.1667, 0.3333, 0.4118], ["N", 0.3333, 0.6667, 0.4118], ["N", 0.3333, 0.1667, 0.4118], ["N", 0.5, 0.5, 0.4118], ["N", 0.6667, 0.8333, 0.4118], ["N", 0.5, 0.0, 0.4118], ["N", 0.6667, 0.3333, 0.4118], ["N", 0.8333, 0.6667, 0.4118], ["N", 0.8333, 0.1667, 0.4118], ["Ga", 0.0, 0.5, 0.3707], ["Ga", 0.1667, 0.8333, 0.3707], ["Ga", 0.0, 0.0, 0.3707], ["Ga", 0.1667, 0.3333, 0.3707], ["Ga", 0.3333, 0.6667, 0.3707], ["Ga", 0.3333, 0.1667, 0.3707], ["Ga", 0.5, 0.5, 0.3707], ["Ga", 0.6667, 0.8333, 0.3707], ["Ga", 0.5, 0.0, 0.3707], ["Ga", 0.6667, 0.3333, 0.3707], ["Ga", 0.8333, 0.6667, 0.3707], ["Ga", 0.8333, 0.1667, 0.3707], ["N", 0.1667, 0.6667, 0.3573], ["N", 0.3333, 1.0, 0.3573], ["N", 0.1667, 0.1667, 0.3573], ["N", 0.3333, 0.5, 0.3573], ["N", 0.5, 0.8333, 0.3573], ["N", 0.5, 0.3333, 0.3573], ["N", 0.6667, 0.6667, 0.3573], ["N", 0.8333, 1.0, 0.3573], ["N", 0.6667, 0.1667, 0.3573], ["N", 0.8333, 0.5, 0.3573], ["N", 0.0, 0.8333, 0.3573], ["N", 1.0, 0.3333, 0.3573], ["H", 0.3333, 1.0, 0.3359], ["H", 0.1667, 0.1667, 0.3359], ["H", 0.3333, 0.5, 0.3359], ["H", 0.5, 0.8333, 0.3359], ["H", 0.6667, 0.6667, 0.3359], ["H", 0.6667, 0.1667, 0.3359], ["H", 0.8333, 0.5, 0.3359], ["H", 0.0, 0.8333, 0.3359], ["H", 1.0, 0.3333, 0.3359], ["Ga", 0.0021, 0.5041, 0.0017], ["Ga", 0.172, 0.8342, 0.9973], ["Ga", 0.9962, 0.9945, 0.9979], ["Ga", 0.1621, 0.3363, 0.9981], ["Ga", 0.3362, 0.6663, 0.0104], ["Ga", 0.3353, 0.1629, 0.999], ["Ga", 0.4995, 0.4955, 0.0002], ["Ga", 0.6576, 0.8179, 0.9997], ["Ga", 0.5026, 0.9972, 0.9979], ["Ga", 0.6715, 0.3293, 0.0012], ["Ga", 0.825, 0.657, 0.9983], ["Ga", 0.8323, 0.1601, 0.0032], ["N", 0.1705, 0.6702, 0.0148], ["N", 0.3364, 0.9986, 0.0126], ["N", 0.1665, 0.1667, 0.011], ["N", 0.3324, 0.496, 0.0138], ["N", 0.5022, 0.8342, 0.0148], ["N", 0.5008, 0.3287, 0.0134], ["N", 0.6628, 0.6589, 0.0144], ["N", 0.8283, 0.9876, 0.0134], ["N", 0.6645, 0.1605, 0.0143], ["N", 0.8332, 0.4984, 0.0143], ["N", 1.0, 0.828, 0.0113], ["N", 0.9991, 0.3335, 0.0144], ["Ga", 0.1647, 0.6679, 0.0557], ["Ga", 0.3339, 0.9998, 0.0535], ["Ga", 0.1665, 0.1663, 0.0531], ["Ga", 0.3332, 0.4963, 0.0554], ["Ga", 0.5036, 0.8372, 0.0556], ["Ga", 0.5, 0.3321, 0.0542], ["Ga", 0.6669, 0.6659, 0.0545], ["Ga", 0.8331, 0.9975, 0.0542], ["Ga", 0.6657, 0.1659, 0.0547], ["Ga", 0.8326, 0.5003, 0.0546], ["Ga", 0.9998, 0.8324, 0.0529], ["Ga", 0.0004, 0.3337, 0.0547], ["N", 0.0, 0.5, 0.0679], ["N", 0.1667, 0.8333, 0.0679], ["N", 0.0, 0.0, 0.0679], ["N", 0.1667, 0.3333, 0.0679], ["N", 0.3333, 0.6667, 0.0679], ["N", 0.3333, 0.1667, 0.0679], ["N", 0.5, 0.5, 0.0679], ["N", 0.6667, 0.8333, 0.0679], ["N", 0.5, 0.0, 0.0679], ["N", 0.6667, 0.3333, 0.0679], ["N", 0.8333, 0.6667, 0.0679], ["N", 0.8333, 0.1667, 0.0679], ["Ga", 0.0, 0.5, 0.109], ["Ga", 0.1667, 0.8333, 0.109], ["Ga", 0.0, 0.0, 0.109], ["Ga", 0.1667, 0.3333, 0.109], ["Ga", 0.3333, 0.6667, 0.109], ["Ga", 0.3333, 0.1667, 0.109], ["Ga", 0.5, 0.5, 0.109], ["Ga", 0.6667, 0.8333, 0.109], ["Ga", 0.5, 0.0, 0.109], ["Ga", 0.6667, 0.3333, 0.109], ["Ga", 0.8333, 0.6667, 0.109], ["Ga", 0.8333, 0.1667, 0.109], ["N", 0.1667, 0.6667, 0.1224], ["N", 0.3333, 1.0, 0.1224], ["N", 0.1667, 0.1667, 0.1224], ["N", 0.3333, 0.5, 0.1224], ["N", 0.5, 0.8333, 0.1224], ["N", 0.5, 0.3333, 0.1224], ["N", 0.6667, 0.6667, 0.1224], ["N", 0.8333, 1.0, 0.1224], ["N", 0.6667, 0.1667, 0.1224], ["N", 0.8333, 0.5, 0.1224], ["N", 0.0, 0.8333, 0.1224], ["N", 1.0, 0.3333, 0.1224], ["Ga", 0.1667, 0.6667, 0.1635], ["Ga", 0.3333, 1.0, 0.1635], ["Ga", 0.1667, 0.1667, 0.1635], ["Ga", 0.3333, 0.5, 0.1635], ["Ga", 0.5, 0.8333, 0.1635], ["Ga", 0.5, 0.3333, 0.1635], ["Ga", 0.6667, 0.6667, 0.1635], ["Ga", 0.8333, 1.0, 0.1635], ["Ga", 0.6667, 0.1667, 0.1635], ["Ga", 0.8333, 0.5, 0.1635], ["Ga", 0.0, 0.8333, 0.1635], ["Ga", 1.0, 0.3333, 0.1635], ["N", 0.0, 0.5, 0.1769], ["N", 0.1667, 0.8333, 0.1769], ["N", 0.0, 0.0, 0.1769], ["N", 0.1667, 0.3333, 0.1769], ["N", 0.3333, 0.6667, 0.1769], ["N", 0.3333, 0.1667, 0.1769], ["N", 0.5, 0.5, 0.1769], ["N", 0.6667, 0.8333, 0.1769], ["N", 0.5, 0.0, 0.1769], ["N", 0.6667, 0.3333, 0.1769], ["N", 0.8333, 0.6667, 0.1769], ["N", 0.8333, 0.1667, 0.1769], ["Ga", 0.0, 0.5, 0.218], ["Ga", 0.1667, 0.8333, 0.218], ["Ga", 0.0, 0.0, 0.218], ["Ga", 0.1667, 0.3333, 0.218], ["Ga", 0.3333, 0.6667, 0.218], ["Ga", 0.3333, 0.1667, 0.218], ["Ga", 0.5, 0.5, 0.218], ["Ga", 0.6667, 0.8333, 0.218], ["Ga", 0.5, 0.0, 0.218], ["Ga", 0.6667, 0.3333, 0.218], ["Ga", 0.8333, 0.6667, 0.218], ["Ga", 0.8333, 0.1667, 0.218], ["N", 0.1667, 0.6667, 0.2314], ["N", 0.3333, 1.0, 0.2314], ["N", 0.1667, 0.1667, 0.2314], ["N", 0.3333, 0.5, 0.2314], ["N", 0.5, 0.8333, 0.2314], ["N", 0.5, 0.3333, 0.2314], ["N", 0.6667, 0.6667, 0.2314], ["N", 0.8333, 1.0, 0.2314], ["N", 0.6667, 0.1667, 0.2314], ["N", 0.8333, 0.5, 0.2314], ["N", 0.0, 0.8333, 0.2314], ["N", 1.0, 0.3333, 0.2314], ["H", 0.3333, 1.0, 0.2528], ["H", 0.1667, 0.1667, 0.2528], ["H", 0.3333, 0.5, 0.2528], ["H", 0.5, 0.8333, 0.2528], ["H", 0.6667, 0.6667, 0.2528], ["H", 0.6667, 0.1667, 0.2528], ["H", 0.8333, 0.5, 0.2528], ["H", 0.0, 0.8333, 0.2528], ["H", 1.0, 0.3333, 0.2528], ["La", 0.9186, 0.338, 0.7518], ["La", 0.5585, 0.9798, 0.7851], ["O", 0.0292, 0.3083, 0.7999], ["La", 0.8441, 0.3316, 0.8212], ["O", 0.4308, 0.7544, 0.8065], ["La", 0.6939, 0.6983, 0.6548], ["O", 0.0859, 0.543, 0.9091], ["O", 0.6543, 0.358, 0.8426], ["O", 0.8963, 0.6348, 0.8917], ["La", 0.992, 0.9524, 0.7309], ["O", 0.1317, 0.9587, 0.8985], ["O", 0.5351, 0.3568, 0.9119], ["La", 0.977, 0.7873, 0.9354], ["O", 0.3579, 0.1673, 0.9592], ["O", 0.665, 0.4636, 0.6765], ["O", 0.8381, 0.6421, 0.6277], ["O", 0.9014, 0.5103, 0.7855], ["O", 0.0509, 0.1246, 0.6849], ["O", 0.3143, 0.8258, 0.9046], ["O", 0.8001, 0.8212, 0.9098], ["O", 0.026, 0.5404, 0.9645], ["La", 0.1812, 0.039, 0.6587], ["O", 0.663, 0.5397, 0.7536], ["O", 0.4761, 0.4614, 0.9623], ["La", 0.3927, 0.0746, 0.7253], ["O", 0.607, 0.8937, 0.89], ["La", 0.2158, 0.9828, 0.804], ["O", 0.1653, 0.4993, 0.7567], ["O", 0.9937, 0.993, 0.9591], ["O", 0.9608, 0.3474, 0.6992], ["La", 0.5273, 0.4882, 0.7145], ["La", 0.2589, 0.6594, 0.9407], ["La", 0.299, 0.6556, 0.7216], ["O", 0.6598, 0.2668, 0.7291], ["La", 0.6233, 0.683, 0.7834], ["O", 0.1562, 0.3629, 0.9601], ["La", 0.1275, 0.7296, 0.8749], ["O", 0.2314, 0.6842, 0.6774], ["O", 0.3204, 0.1884, 0.6249], ["Ga", 0.1559, 0.0786, 0.8696], ["O", 0.9865, 0.9789, 0.6285], ["Ga", 0.0868, 0.2805, 0.7049], ["O", 0.6883, 0.1763, 0.9085], ["Ga", 0.9653, 0.6967, 0.7911], ["O", 0.2421, 0.2611, 0.8831], ["O", 0.7917, 0.6423, 0.9608], ["La", 0.1485, 0.4143, 0.8806], ["O", 0.6743, 0.8733, 0.6293], ["La", 0.0273, 0.6538, 0.6563], ["O", 0.3974, 0.2876, 0.742], ["La", 0.7275, 0.2745, 0.6866], ["O", 0.0502, 0.5184, 0.6277], ["La", 0.2375, 0.3263, 0.77], ["O", 0.6048, 0.7716, 0.9626], ["O", 0.4964, 0.4982, 0.6297], ["O", 0.4216, 0.0863, 0.7792], ["O", 0.4439, 0.1515, 0.6778], ["La", 0.7318, 0.9638, 0.9367], ["La", 0.5779, 0.6093, 0.9217], ["La", 0.7395, 0.3948, 0.8877], ["La", 0.5923, 0.3355, 0.775], ["O", 0.6803, 0.0439, 0.6814], ["O", 0.1733, 0.848, 0.63], ["Ga", 0.5251, 0.3342, 0.9502], ["La", 0.4494, 0.3583, 0.8494], ["O", 0.8388, 0.1527, 0.9656], ["La", 0.1952, 0.6113, 0.8001], ["O", 0.3687, 0.696, 0.6246], ["O", 0.6743, 0.322, 0.9624], ["O", 0.1237, 0.0942, 0.7817], ["La", 0.8315, 0.7708, 0.8621], ["O", 0.5125, 0.9722, 0.96], ["O", 0.9875, 0.0269, 0.8511], ["O", 0.1542, 0.7748, 0.7787], ["O", 0.3614, 0.5754, 0.9061], ["O", 0.9064, 0.341, 0.8676], ["O", 0.8136, 0.8221, 0.6987], ["O", 0.2673, 0.4267, 0.7012], ["La", 0.4628, 0.8849, 0.654], ["O", 0.7278, 0.93, 0.7656], ["La", 0.65, 0.8812, 0.7169], ["O", 0.1628, 0.9471, 0.7076], ["La", 0.1618, 0.1916, 0.934], ["O", 0.4558, 0.9018, 0.7343], ["O", 0.1952, 0.8361, 0.9592], ["La", 0.5386, 0.3024, 0.6397], ["O", 0.9822, 0.205, 0.9107], ["O", 0.8969, 0.8078, 0.7793], ["O", 0.5045, 0.0609, 0.6243], ["O", 0.4912, 0.6507, 0.7422], ["La", 0.4856, 0.7352, 0.8575], ["La", 0.8836, 0.099, 0.6488], ["O", 0.7089, 0.8097, 0.8277], ["La", 0.4342, 0.038, 0.9236], ["O", 0.2996, 0.0988, 0.8462], ["La", 0.9004, 0.0314, 0.8032], ["O", 0.5851, 0.5888, 0.8694], ["O", 0.0251, 0.1952, 0.7398], ["O", 0.2235, 0.6079, 0.8499], ["O", 0.8094, 0.2236, 0.6249], ["O", 0.509, 0.7024, 0.683], ["O", 0.1247, 0.2979, 0.6279], ["La", 0.267, 0.5009, 0.6512], ["O", 0.7406, 0.0868, 0.8282], ["La", 0.8032, 0.0913, 0.8743], ["La", 0.9066, 0.3407, 0.9393], ["O", 0.7265, 0.2163, 0.7804], ["O", 0.4403, 0.424, 0.8033], ["O", 0.0205, 0.7452, 0.8302]]}, "definitions": "The barrier for holes is the channel's valence edge less the insulator's, and that for electrons is the insulator's conduction edge less the channel's. By our own rule, the glass's valence edge passes over one filled level for every 20 anions, which in oxides usually puts it 0.2 to 0.7 eV under the highest, and with nitrogen can put it further. Its conduction edge passes over up to as many empty levels that are spread over fewer than ten atoms.", "run_times": ["r²SCAN and HSE06 on the channel's crystal (4 atoms): 11 s on 16 vCPUs (Intel Xeon).", "melt, quench and vibrations of the glass with PET-MAD, 6 runs (95 atoms): 1,772 to 2,278 s each on 4 vCPUs (AMD EPYC, Intel Xeon).", "r²SCAN relaxation of the glass in the DFT code, 6 runs (95 atoms): 140 to 1,035 s each on 16 vCPUs (AMD EPYC).", "levels of the glass in the DFT code, once with HSE06 and twice with dielectric-dependent PBE0, 6 runs (95 atoms): 300 to 562 s each on 16 vCPUs (AMD EPYC, Intel Xeon).", "melt and quench of the insulator on the channel with PET-MAD, 10 runs (277 atoms): 1,305 to 1,828 s each on 16 vCPUs (AMD EPYC).", "r²SCAN relaxation of the stack in the DFT code, 10 runs (367 atoms): 391 to 1,354 s each on 16 vCPUs (AMD EPYC, Intel Xeon)."]}